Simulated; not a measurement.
{"formula": "BaHoFe2O5", "space_group": "Pmma", "property": "phonon spectrum", "method": {"name": "harmonic phonons by finite displacements in r²SCAN+U", "program": "Our DFT code for the forces and phonopy 4.13 for the interpolation, with our own scripts for the force constants and sums", "known_error": "In our tests of r²SCAN, 11 of 136 crystals with a measured structure had an imaginary mode, and in 7 crystals whose lowest mode was at 20i to 73i cm⁻¹, VASP's lay within 9 cm⁻¹ of it."}, "notes": ["The force constants are from frozen waves at 8 distinct wavevectors, on a superlattice that is at least 7 Å across.", "The LO–TO splitting is from Born charges and ε∞ found by perturbation theory in our DFT code with PBEsol+U, on the crystal as relaxed in PBEsol+U, with a U of 3.5 eV on Fe, so the longitudinal modes and the highest frequency are less sure than the rest.", "The optical frequencies at Γ are without the shift of the longitudinal modes.", "The zone's boundary is listed only where a wave doubles the cell.", "The dispersion's lines are in the reciprocal axes of the conventional cell, and run from Γ up to the wave that doubles the primitive cell. A point with * is interpolated, which is least sure for the lowest branches, and can make a real mode imaginary. At ζ = 0 the longitudinal modes have their shift for that direction. On a superlattice under 10 Å across, a low mode with * can be off by half or more, as one was in our test of HfVGe.", "A negative frequency is an imaginary one.", "Wavevectors q are in the reciprocal axes of the conventional cell.", "Our tests of these vibrations against measurement had no crystal with a partly filled 4f shell in the core.", "The remaining notes are on the crystal's structure and ground state.", "Ho is calculated as trivalent, with its 4f electrons held in the core, so their moment and levels are left out. Its PAW file is pslibrary's, regenerated with an added f projector that was set by agreement with VASP.", "In our tests on oxides, the gap in r²SCAN with a U missed measured ones by 0.5 eV on average, and was about as often too wide as too narrow.", "r²SCAN+U can choose the wrong magnetic order, or give one to a crystal that really has none."], "caution": "Some of these results are doubtful; see the notes after them.", "structure": {"cell": {"a": 8.042, "b": 3.836, "c": 7.548}, "sites": [["Ba", "2a", 0, 0, 0], ["Ho", "2c", 0, 0, 0.5], ["Fe", "2f", 0.25, 0.5, 0.2561], ["Fe", "2f", 0.25, 0.5, 0.7299], ["O", "2e", 0.25, 0, 0.3159], ["O", "2e", 0.25, 0, 0.6758], ["O", "2f", 0.25, 0.5, 0.0052], ["O", "4j", 0.0125, 0.5, 0.3144]], "relaxed_in": "r²SCAN+U (U = 2.5 eV on Fe)", "starting_structure": "a measured one from the Crystallography Open Database"}, "values": {"has_imaginary_modes": true, "most_imaginary_frequency_cm-1": -80, "most_imaginary_at": "q = (0, 1/2, 0)", "highest_frequency_cm-1": 686, "optical_frequencies_at_gamma_cm-1": [50, 65, 79, 79, 91, 93, 97, 101, 128, 132, 136, 140, 145, 152, 152, 169, 176, 178, 188, 214, 225, 235, 242, 247, 255, 280, 280, 284, 288, 294, 310, 319, 327, 331, 343, 368, 368, 384, 407, 453, 458, 530, 537, 543, 560, 571, 579, 585, 590, 632, 634], "highest_longitudinal_frequency_at_gamma_cm-1": 665, "frequencies_at_zone_boundary_cm-1": {"q = (0, 1/2, 0)": [-80, 61, 61, 85, 89, 91, 98, 98, 108, 112, 114, 119, 148, 156, 181, 182, 184, 184, 185, 207, 212, 214, 217, 238, 246, 251, 255, 280, 290, 293, 307, 307, 312, 329, 334, 336, 338, 341, 370, 388, 402, 404, 417, 432, 486, 509, 515, 516, 552, 574, 638, 647, 674, 678], "q = (0, 1/2, 1/2)": [-72, 68, 72, 72, 77, 89, 91, 94, 100, 102, 110, 126, 127, 146, 155, 173, 179, 182, 182, 185, 187, 208, 243, 252, 265, 273, 281, 296, 299, 299, 301, 302, 310, 320, 329, 332, 336, 340, 380, 386, 401, 404, 419, 440, 476, 510, 510, 514, 559, 577, 614, 658, 670, 686], "q = (0, 0, 1/2)": [42, 52, 54, 54, 71, 78, 79, 97, 102, 106, 113, 123, 136, 140, 147, 150, 155, 160, 166, 176, 182, 186, 198, 201, 219, 247, 251, 255, 282, 288, 296, 302, 314, 320, 323, 329, 340, 365, 368, 370, 414, 442, 448, 453, 531, 536, 541, 561, 571, 572, 585, 589, 645, 667], "q = (1/2, 0, 0)": [47, 47, 68, 68, 83, 83, 85, 85, 93, 93, 108, 108, 134, 134, 157, 157, 167, 167, 172, 172, 190, 190, 211, 211, 238, 238, 266, 266, 272, 272, 287, 287, 302, 302, 348, 348, 352, 352, 357, 357, 430, 430, 450, 450, 533, 533, 567, 567, 587, 587, 607, 607, 635, 635], "q = (1/2, 1/2, 0)": [61, 61, 94, 94, 98, 98, 107, 107, 113, 113, 117, 117, 160, 160, 167, 167, 202, 202, 211, 211, 221, 221, 222, 222, 236, 236, 252, 252, 266, 266, 300, 300, 316, 316, 344, 344, 346, 346, 394, 394, 413, 413, 422, 422, 462, 462, 505, 505, 571, 571, 662, 662, 670, 670], "q = (1/2, 0, 1/2)": [62, 62, 69, 69, 71, 71, 85, 85, 103, 103, 117, 117, 150, 150, 158, 158, 172, 172, 175, 175, 182, 182, 190, 190, 222, 222, 268, 268, 273, 273, 301, 301, 304, 304, 350, 350, 351, 351, 370, 370, 419, 419, 448, 448, 529, 529, 568, 568, 576, 576, 586, 586, 658, 658], "q = (1/2, 1/2, 1/2)": [67, 67, 76, 76, 95, 95, 107, 107, 109, 109, 110, 110, 150, 150, 171, 171, 177, 177, 190, 190, 217, 217, 231, 231, 240, 240, 272, 272, 302, 302, 304, 304, 306, 306, 340, 340, 343, 343, 383, 383, 423, 423, 426, 426, 462, 462, 497, 497, 574, 574, 649, 649, 681, 681]}, "dispersion_cm-1": {"(ζ, 0, 0)": {"ζ = 0": [0, 0, 0, 53, 66, 79, 79, 91, 93, 97, 101, 128, 133, 136, 140, 152, 152, 164, 176, 178, 187, 188, 225, 229, 235, 242, 247, 256, 280, 280, 284, 294, 310, 319, 327, 331, 343, 357, 368, 384, 407, 410, 453, 458, 537, 543, 560, 571, 579, 585, 590, 602, 632, 634], "ζ = 1/4*": [25, 40, 59, 59, 68, 77, 80, 91, 91, 93, 98, 129, 134, 139, 146, 152, 154, 173, 173, 174, 186, 190, 217, 221, 237, 241, 253, 259, 279, 281, 283, 296, 296, 312, 338, 339, 345, 357, 363, 371, 419, 420, 450, 456, 535, 536, 562, 570, 585, 589, 594, 606, 633, 635], "ζ = 1/2": [47, 47, 68, 68, 83, 83, 85, 85, 93, 93, 108, 108, 134, 134, 157, 157, 167, 167, 172, 172, 190, 190, 211, 211, 238, 238, 266, 266, 272, 272, 287, 287, 302, 302, 348, 348, 352, 352, 357, 357, 430, 430, 450, 450, 533, 533, 567, 567, 587, 587, 607, 607, 635, 635]}, "(0, ζ, 0)": {"ζ = 0": [0, 0, 0, 50, 65, 79, 80, 91, 93, 97, 101, 128, 133, 136, 140, 145, 152, 168, 169, 176, 185, 188, 214, 225, 235, 242, 248, 255, 280, 280, 284, 288, 310, 319, 327, 331, 343, 368, 368, 384, 407, 422, 453, 458, 530, 537, 543, 561, 571, 579, 585, 632, 634, 665], "ζ = 1/4*": [50, 61, 73, 83, 85, 92, 98, 98, 102, 103, 114, 117, 149, 155, 159, 164, 164, 169, 204, 219, 221, 224, 228, 228, 236, 240, 244, 245, 270, 279, 288, 294, 300, 301, 310, 336, 345, 361, 375, 376, 422, 424, 455, 465, 465, 489, 523, 527, 563, 576, 640, 652, 660, 661], "ζ = 1/2": [-80, 61, 61, 85, 89, 91, 98, 98, 108, 112, 114, 119, 148, 156, 181, 182, 184, 184, 185, 207, 212, 214, 217, 238, 246, 251, 255, 280, 290, 293, 307, 307, 312, 329, 334, 336, 338, 341, 370, 388, 402, 404, 417, 432, 486, 509, 515, 516, 552, 574, 638, 647, 674, 678]}, "(0, 0, ζ)": {"ζ = 0": [0, 0, 0, 50, 65, 79, 79, 91, 97, 99, 128, 132, 133, 136, 140, 145, 152, 154, 169, 176, 178, 197, 214, 225, 235, 247, 253, 255, 280, 280, 284, 288, 294, 319, 327, 331, 343, 368, 368, 376, 407, 422, 453, 458, 530, 537, 543, 560, 571, 583, 585, 590, 634, 660], "ζ = 1/4*": [26, 28, 53, 58, 68, 72, 79, 86, 97, 100, 127, 137, 138, 138, 143, 146, 153, 154, 165, 169, 184, 187, 206, 222, 224, 247, 249, 254, 283, 288, 292, 295, 297, 321, 326, 330, 342, 366, 367, 374, 410, 431, 453, 453, 531, 537, 542, 560, 571, 577, 585, 590, 640, 664], "ζ = 1/2": [42, 52, 54, 54, 71, 78, 79, 97, 102, 106, 113, 123, 136, 140, 147, 150, 155, 160, 166, 176, 182, 186, 198, 201, 219, 247, 251, 255, 282, 288, 296, 302, 314, 320, 323, 329, 340, 365, 368, 370, 414, 442, 448, 453, 531, 536, 541, 561, 571, 572, 585, 589, 645, 667]}}, "density_of_states": {"bin_width_cm-1": 40, "percent_of_modes": [0, 7, 14, 6, 11, 8, 8, 10, 7, 4, 5, 4, 4, 2, 4, 2, 5, 0], "percent_imaginary": 0.1}, "mean_frequency_cm-1": null, "zero_point_energy_meV_per_atom": null, "vibrational_entropy_J_per_K_mol_atoms": null, "isochoric_heat_capacity_J_per_K_mol_atoms": null}, "ground_state": {"method": "r²SCAN+U", "program": "our DFT code", "energy_above_hull_meV_per_atom": 14, "magnetic_order_without_4f_moments": "antiferromagnetic"}, "notes_on_the_results": {"notes": ["There are imaginary modes at 2 of the 8 wavevectors that were calculated. The lowest calculated mode is 80i cm⁻¹ at q = (0, 1/2, 0). It has 97% of its kinetic energy on O. O moves furthest. So the crystal would distort at 0 K, unless zero-point motion prevents it. Heat can make such a structure stable, which harmonic phonons can't show.", "The sums over the modes don't count as values, since they need every mode to be real. With every imaginary mode, which is 0.1% of all, taken as a real one of the same size, the sums over the zone give a mean frequency of 290 cm⁻¹, a zero-point energy of 53.9 meV per atom, and at 298 K an entropy of 24.2 and a heat capacity of 20.6 J/(K·mol of atoms).", "The forces are those of its calculated antiferromagnetic order at 0 K.", "The remaining notes are on the crystal's structure and ground state.", "The lowest calculated mixture of competing phases rests on the fitted energy of Fe, with which that metal's compounds are usually off by 0.1 eV for each of its atoms, and seldom by over 0.3. Alloys and other metal-rich compounds of Fe are left out in r²SCAN+U, and one of them might lower the mixture."]}, "run_times": {"this_property": ["Our DFT code, r²SCAN+U single point, 83 runs (spin-polarised): from 40 s (36 atoms, 48 k-points) to 4.2 min (72 atoms, 24 k-points) on 16 vCPUs, summing to 3.2 h.", "Our DFT code, PBEsol+U single point, 2 runs (36 atoms, 3×3×3 k-mesh, spin-polarised): 34 to 40 s each on 4 vCPUs (AMD EPYC).", "Our DFT code, PBEsol+U search for the lowest filling of the orbitals (36 atoms, 8 k-points, spin-polarised, light settings): 86 s on 4 vCPUs (AMD EPYC).", "Our DFT code, PBEsol+U relaxation, 2 runs (36 atoms, spin-polarised): 78 s (96 k-points, 2 steps) and 2.3 min (3×3×3 k-mesh, 12 steps) on 16 vCPUs (AMD EPYC).", "Our DFT code, PBEsol+U single point with band energies, 3 runs (36 atoms, 96 k-points, spin-polarised): from 42 s (bands at 11 k-points) to 72 s (bands at 53 k-points) on 16 vCPUs (AMD EPYC), summing to 3.0 min.", "Our DFT code, PBEsol+U DFPT permittivity and Born charges with their ground state (36 atoms, 54 k-points, 96-point k-mesh for the field's response in a reduced basis, spin-polarised): 13 min on 32 vCPUs (AMD EPYC).", "phonopy, phonon spectrum and thermal properties from given force constants (18 atoms): 8 s on 4 vCPUs (Intel Xeon).", "phonopy, phonon density of states from given force constants (18 atoms): 2 s on 4 vCPUs (Intel Xeon).", "phonopy, phonon dispersion from given force constants (18 atoms): 2 s on 4 vCPUs (Intel Xeon).", "Together these used 59 vCPU-hours."]}}